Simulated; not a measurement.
{"property": "binding of a point defect to a dislocation", "host": "AlN", "host_structure": "wurtzite", "dislocation": "threading mixed (a+c) dislocation", "burgers_vector": "1/3⟨11-23⟩, 5.87 Å long", "line": "[0001]", "glide_plane": "{1-100}", "form": "a bonding that the learned potential proposed, split or spread over 8 Å", "defect": "Y in place of Al", "series": ["Substitutes for Al, and its vacancy, at the threading mixed (a+c) dislocation in AlN, by defect", "Y in place of Al at the dislocations of AlN, by dislocation"], "definition": "The defect's energy in the perfect crystal less that at its best place found at the core, each over the same cell without it, so that a positive value means attraction. The defect is defined by the atoms added and removed, and may take any shape. The main value has the Fermi level at the middle of each method's own gap, and on each side the charge that HSE06 makes stable there, among those found. The cores' own bands keep their filling.", "cell": "A periodic cell of 672 atoms, 10.0 Å long along the line, has two straight dislocations of opposite sign. Each lies 17 Å from the nearest other, and the cell was strained to cancel its mean stress, except along the line. One dislocation takes the defect.", "method": "Plane-wave PAW DFT in our DFT code, at 0 K, with no vibrations or spin–orbit coupling. Every run has a cutoff of 330 eV (the middle of its fade, and below the program's default for many elements) and Gaussian smearing of 0.01 eV. r²SCAN relaxed the structures, at its own lattice. The values in HSE06 and a dielectric-dependent r²SCAN hybrid (23.6% exact exchange, which is 1/ε∞ in r²SCAN) are single points on those. Each supercell's energy follows our DFT code's search for lower electronic states, magnetic ones included. The reference is a perfect supercell of 672 atoms with the same length along the line. Forces are under 0.02 eV/Å, at the k-point (¼, ¼, ¼). Charged cells have Kumagai and Oba's correction, with r²SCAN's static permittivity (a mean of 8.2), and the two cells are aligned by the potential at the atoms farthest from the cores. A charge counts only where our own test finds its carriers bound to the defect, and not spread through the cell or along a core. A carrier that only a hybrid's own relaxation would trap is missed.", "search": "At the core the learned potential PET-MAD made 65 relaxations, from unlike sites and from random leaps. At each charge of the main search another learned potential relaxed 45 starts. DFT relaxed 18 structures: the lowest of those and some sites picked for their strain or bonding, and at other charges its own lowest. The perfect crystal was searched likewise, with 4 in DFT.", "known_errors": "This kind of calculation missed its small check against measurements. In Si, r²SCAN binds neutral O 44% and neutral B 90% more strongly than measured, and neutral Au 53% more weakly, though measurements average over sites. A weaker check of sites, mostly against images of nitride alloys, passed with 9 of 10: in eight cases in GaN, AlN and diamond (four from one experiment) r²SCAN puts the solute on the observed side of the core, as its size alone would, and in GaN it picks the dislocation that gathers more Al, but not the one that gathers more Mg. Binding energies in other hosts, and the charge levels, are unchecked. In 15 repeats, a cell with 1.8 times the atoms changed r²SCAN's binding by 0.025 eV (3%) on average, and by up to 0.08 eV (20%) for a charged dopant in GaAs. In 5, a longer line changed it by 0.016 eV (1%) on average. In 29 random cases, two searches from different seeds, one twice as wide and neither with exchanges of atoms, gave main values within 0.05 eV in 25. For a vacancy and an interstitial in SiC they differed by 0.6 and 0.7 eV (19 and 66%). In 6 cases the energy at some charge differed by over 0.1 eV, so the other charges and the levels are less sure. On 67 bindings in 14 semiconductors, r²SCAN in VASP differed by 0.024 eV (2%) on average, and at most by 0.18 eV (43%), for Cu in InP. That leaves out five in which VASP ended in another spin state, and those in which it gave no value. In 58 tests of r²SCAN, PBEsol and RPBE on small cells, these settings gave forces within 0.5% of those at 600 eV with the default cores.", "charge": {"at_the_core": 0, "in_the_perfect_crystal": 0}, "binding_energy_eV": {"r²SCAN": 2.66, "HSE06": 2.61, "dielectric-dependent r²SCAN hybrid": 2.81}, "by_charge": {"+2": {"r²SCAN in the perfect crystal": "leaves holes in a band"}, "+1": {"r²SCAN at the core": "4 N at 2.21–2.34 Å, 1.0 μB, but not stable while the clean core is neutral, so the core itself may hold these carriers", "r²SCAN in the perfect crystal": "leaves holes in a band"}, "0": {"r²SCAN at the core": "4 N at 2.23–2.34 Å, 0.0 μB", "r²SCAN in the perfect crystal": "4 N at 2.16–2.21 Å, 0.0 μB", "binding_eV": {"r²SCAN": 2.66, "HSE06": 2.61}}, "−1": {"r²SCAN at the core": "4 N + 1 Al at 2.24–2.77 Å, 1.0 μB", "r²SCAN in the perfect crystal": "not calculated"}, "−2": {"r²SCAN at the core": "4 N + 1 Al at 2.27–2.68 Å, 0.0 μB, but not stable while the clean core is neutral, so the core itself may hold these carriers", "r²SCAN in the perfect crystal": "leaves electrons in a band"}}, "charge_levels": {"about": "Transitions between the charges that count, in eV above the perfect crystal's valence edge, so with no shallow, hydrogen-like ones. HSE06 has only the charges that r²SCAN makes stable in or near its gap, at the core or in the crystal. The core's are given only within the window in which the clean core stays neutral, as judged by the clean array's bands and by opening or forming a bond to trap two carriers, with like trials of one. Here it's narrowed by a deeper trap, which separate runs found by relaxing a guest's charged form without the guest.", "r²SCAN": {"crystal's_gap": 4.91, "in_the_perfect_crystal": "none found", "window": [0.9, 3.23], "at_the_core": {"0/−1": 3.14}, "binding_eV_with_the_Fermi_level_at_the_window's_ends": [2.66, 2.76]}, "HSE06": {"crystal's_gap": 5.59, "in_the_perfect_crystal": "none found", "window": [1.35, 3.78], "at_the_core": "none found", "binding_eV_with_the_Fermi_level_at_the_window's_ends": [2.61, 2.63]}}, "by_place": {"about": "r²SCAN's binding at each unlike place that it relaxed, with the charge 0 there and in the perfect crystal.", "columns": ["x from the core's middle (Å)", "y", "the clean site's volume (% over the crystal's)", "nearest atoms", "binding (eV)"], "rows": [[-0.3, -3.7, 15.1, "4 N at 2.23–2.34 Å", 2.66], [1.3, -3.1, 12.3, "5 N at 2.22–2.74 Å", 2.23], [-1.7, -2.8, 8.5, "5 N + 1 Al at 2.29–2.78 Å"], [0.1, 3.8, 6.3, "4 N at 2.16–2.49 Å", 1.65], [7.7, -8.6, -0.1, "4 N at 2.16–2.21 Å", 0.02, "between the dislocations"], [1.5, 4.8, -8.5, "4 N at 2.15–2.21 Å", -0.04]]}, "structures_in_r²SCAN": {"about": "Of the main states. Atoms are given in Å from the guest, with z along the line, and at the core y normal to {1-100}. The crystal's nearest neighbours are 1.89 Å apart. A Löwdin charge depends on its basis, and suits only a comparison of the two places.", "clean_core": {"period_ang": 4.98, "in_4.98_ang_of_line": {"rings_of_3_4_5_or_7_atoms": {"4": 2}, "atoms_without_their_four_usual_neighbours": {"Al bonded to 3 N": 2, "N bonded to 3 Al": 2}}, "shortest_and_longest_bonds_ang": {"Al–N": [1.78, 2.21]}, "least_and_greatest_bond_angle_deg": [82, 145]}, "at_the_core": {"ang_from_the_core's_middle": 3.7, "side": "away from the extra half-plane (stretched)", "clean_site's_Voronoi_volume_percent_over_the_crystal's": 15.1, "clean_site's_neighbours": {"N": 4}, "electron's_potential_energy_at_the_clean_site_over_the_far_atoms'_eV": -0.78, "nearest_atoms": "4 N at 2.23–2.34 Å", "ang_off_its_site": 0.35, "host_atoms_that_moved_over_0.3_bonds": 0, "Lowdin_charge_e": 1.16, "moment_added_to_the_cell_muB": 0.0, "atoms": ["Y 0.00 0.00 0.00", "N 0.11 -2.19 -0.40", "N -1.93 0.77 -0.98", "N 0.20 -0.12 2.30", "N 2.16 0.83 0.28", "N -0.13 -0.28 -2.84", "Al -1.63 0.65 2.37", "Al 2.39 0.89 -1.51", "Al 0.03 -2.10 -2.31", "Al -3.28 -0.28 -0.31", "Al -2.08 2.55 -0.67", "N -2.00 2.41 1.25", "Al 0.11 -2.01 2.74", "Al -1.79 0.67 -2.81", "Al -1.50 -3.06 0.04"]}, "in_the_perfect_crystal": {"nearest_atoms": "4 N at 2.16–2.21 Å", "ang_off_its_site": 0.07, "host_atoms_that_moved_over_0.3_bonds": 0, "Lowdin_charge_e": 1.02, "moment_added_to_the_cell_muB": 0.0, "relaxation_volume_from_the_cell's_pressure_ang3": 12.7, "atoms": ["Y 0.00 0.00 0.00", "N 1.80 -1.04 -0.61", "N -1.80 -1.04 -0.61", "N 0.00 2.08 -0.61", "N 0.00 0.00 2.21", "N 0.00 0.00 -2.92", "Al 1.62 -0.94 -2.46", "Al 0.00 1.87 -2.46", "Al -1.62 -0.94 -2.46", "Al 3.19 -0.02 0.07", "Al -1.58 2.77 0.07", "Al -3.19 -0.02 0.07", "Al 1.61 -2.75 0.07", "Al 1.58 2.77 0.07", "Al -1.61 -2.75 0.07", "Al 0.00 1.82 2.63", "Al 1.58 -0.91 2.63", "Al -1.58 -0.91 2.63"]}}, "run_times": ["r²SCAN relaxation of the host alone in the dipole's cell, with a search for lower electronic states, in our DFT code (672 atoms): 486 s on 16 vCPUs (AMD EPYC).", "a search of a defect's sites and shapes, with the learned potential PET-MAD, 2 runs (672 atoms): 284 to 313 s each on 16 vCPUs (AMD EPYC, Intel Xeon).", "r²SCAN relaxation of the defect in the dipole's cell, with a search for lower electronic states, in our DFT code, 18 runs (672 atoms): 27 to 139 s each on one H100.", "relaxations with a learned potential, and not DFT, 9 runs (672 atoms): 6 to 18 s each on one shared H100.", "r²SCAN relaxation of the host after the guest has left, in the dipole's cell, with a search for lower electronic states, in our DFT code, 2 runs (672 atoms): 25 to 40 s each on one H100.", "HSE06 single point of the defect in the dipole's cell, with a search for lower electronic states, in our DFT code, 5 runs (672 atoms): 39 to 52 s each on one H100.", "HSE06 single point of the host alone in the dipole's cell, with a search for lower electronic states, in our DFT code (672 atoms): 36 s on one H200.", "r²SCAN relaxation of carriers that the clean core traps, in the dipole's cell, with a search for lower electronic states, in our DFT code, 10 runs (672 atoms): 602 to 3,922 s each on 16 vCPUs (AMD EPYC, Intel Xeon).", "HSE06 single point of carriers that the clean core traps, in the dipole's cell, with a search for lower electronic states, in our DFT code, 2 runs (672 atoms): 37 to 50 s each on one H200.", "r²SCAN relaxation of the host after the guest has left, in the dipole's cell, with a search for lower electronic states, in our DFT code (672 atoms): 1,086 s on 16 vCPUs (Intel Xeon).", "HSE06 single point of carriers that the clean core traps, in the dipole's cell, with a search for lower electronic states, in our DFT code, 4 runs (672 atoms): 1,436 to 2,015 s each on 32 vCPUs (Intel Xeon).", "dielectric-dependent r²SCAN hybrid single point of the defect in the dipole's cell, with a search for lower electronic states, in our DFT code (672 atoms): 54 s on one H100.", "dielectric-dependent r²SCAN hybrid single point of the host alone in the dipole's cell, with a search for lower electronic states, in our DFT code (672 atoms): 53 s on one H200.", "r²SCAN relaxation of the host alone in the perfect supercell, with a search for lower electronic states, in our DFT code (672 atoms): 371 s on 16 vCPUs (AMD EPYC).", "r²SCAN relaxation of the defect in the perfect supercell, with a search for lower electronic states, in our DFT code, 4 runs (672 atoms): 28 to 145 s each on one H100.", "HSE06 single point of the defect in the perfect supercell, with a search for lower electronic states, in our DFT code (672 atoms): 44 s on one H100.", "HSE06 single point of the host alone in the perfect supercell, with a search for lower electronic states, in our DFT code (672 atoms): 45 s on one H200.", "dielectric-dependent r²SCAN hybrid single point of the defect in the perfect supercell, with a search for lower electronic states, in our DFT code (672 atoms): 53 s on one H100.", "dielectric-dependent r²SCAN hybrid single point of the host alone in the perfect supercell, with a search for lower electronic states, in our DFT code (672 atoms): 54 s on one H200."]}